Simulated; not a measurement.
{"formula": "Rh5Ga4Al", "space_group": "P4/mmm", "property": "electric field gradients and quadrupole couplings", "method": {"name": "r²SCAN", "program": "dft", "known_error": "In our tests on 74 crystals, 83 quadrupole couplings of various elements lay typically 10% from the measured ones, and within 25% four times in five, though small ones can be far off."}, "notes": ["The gradients are for atoms at rest. Vzz is the tensor's principal value of largest size. A coupling is the size of eQVzz/h, for the isotope's tabulated quadrupole moment Q (Stone, IAEA, INDC(NDS)-0833, 2021). A site's number counts its element's sites in the structure's order."], "caution": "Some of these results are doubtful; see the notes after them.", "structure": {"cell": {"a": 2.997, "c": 14.994}, "sites": [["Rh", "1a", 0, 0, 0], ["Rh", "2g", 0, 0, 0.2009], ["Rh", "2g", 0, 0, 0.4011], ["Ga", "2h", 0.5, 0.5, 0.1003], ["Ga", "2h", 0.5, 0.5, 0.301], ["Al", "1d", 0.5, 0.5, 0.5]], "relaxed_in": "r²SCAN", "starting_structure": "a calculated one from the Alexandria database"}, "values": {"sites": {"Rh1": {"Vzz_1e21_V_per_m2": 0.47, "asymmetry": 0.0}, "Rh2": {"Vzz_1e21_V_per_m2": 0.11, "asymmetry": 0.0}, "Rh3": {"Vzz_1e21_V_per_m2": -0.32, "asymmetry": 0.0}, "Ga1": {"Vzz_1e21_V_per_m2": -0.03}, "Ga2": {"Vzz_1e21_V_per_m2": -0.45, "asymmetry": 0.0, "isotope": "69Ga", "quadrupole_coupling_size_MHz": 1.86, "highest_NQR_line_MHz": 0.93}, "Al": {"Vzz_1e21_V_per_m2": 0.31, "asymmetry": 0.0, "Vzz_axis": "along c", "isotope": "27Al", "quadrupole_coupling_size_MHz": 1.1, "highest_NQR_line_MHz": 0.33}}}, "ground_state": {"method": "r²SCAN", "program": "dft", "energy_above_hull_meV_per_atom": 1, "magnetic_order": "none"}, "notes_on_the_results": {"notes": ["By Löwdin's projections, Al's p orbital along the axis of Vzz holds 0.70 electrons, and the two across it 0.72 each on average. These counts move charge from anions to cations, so they compare only between sites with like neighbours, and to about 0.03 electron. In our tests an imbalance of under 0.2 electron followed the gradient poorly.", "At Rh1, Rh2, Rh3, Ga1 and Ga2, a coarser mesh of k-points may change the gradient by up to a quarter, or by 0.04 × 10²¹ V/m² where it is small.", "At Ga1 the asymmetry comes out as 0.00, and 69Ga's coupling and highest NQR line as 0.117 and 0.058 MHz. Only Vzz is given as a value, and it shows only that the gradient is near zero, since in a metal so small a one may be mostly the k-mesh's noise."]}, "run_times": {"this_property": ["r²SCAN single point with electric field gradients (10 atoms, 2,888 k-points): 16 s on 16 vCPUs (AMD EPYC).", "r²SCAN single point with electric field gradients (10 atoms, 1,350 k-points): 22 s on 4 vCPUs (AMD EPYC).", "r²SCAN single point (10 atoms, 676 k-points): 22 s on 4 vCPUs (AMD EPYC).", "Together these used 7.2 vCPU-minutes."]}}